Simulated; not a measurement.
{"formula": "Y2Ni3RhAs4", "space_group": "P-4m2", "property": "plasma frequency and Fermi velocity", "method": {"name": "r²SCAN", "program": "The DFT code and BoltzTraP2 26.3.1", "known_error": "In our tests on 28 metals, its plasma frequencies missed the measured ones by 13% in the median and were mostly too high, most of all in the magnets Fe and FeSn, at 1.7 and 2.6 times the measured."}, "notes": ["BoltzTraP2 interpolated the bands from 2023 irreducible k-points. The sums over the Fermi surface are at 300 K, without spin–orbit coupling. The plasma frequency is Drude's, unscreened. All electrons are taken to have one mean free path λ, which isn't calculated. Correlations that make electrons heavier are left out."], "values": {"plasma_frequency_eV": 3.48, "rms_fermi_velocity_1e5_m_per_s": 4.18, "resistivity_times_mean_free_path_1e-16_ohm_m2": 19.1, "lowest_plasma_frequency_eV": 2.79, "highest_plasma_frequency_eV": 3.78, "resistivity_times_mean_free_path_along_best_axis_1e-16_ohm_m2": 15.2, "resistivity_times_mean_free_path_along_worst_axis_1e-16_ohm_m2": 39.0}, "structure": {"cell": {"a": 4.168, "c": 9.4}, "sites": [["Y", "2g", 0, 0.5, 0.2536], ["Ni", "1a", 0, 0, 0], ["Ni", "2g", 0, 0.5, 0.6171], ["Rh", "1b", 0.5, 0.5, 0], ["As", "1c", 0.5, 0.5, 0.5], ["As", "1d", 0, 0, 0.5], ["As", "2g", 0, 0.5, 0.8623]], "relaxed_in": "r²SCAN", "starting_structure": "a calculated one from the Alexandria database"}, "ground_state": {"method": "r²SCAN", "program": "dft", "energy_above_hull_meV_per_atom": 72, "magnetic_order": "none"}, "notes_on_the_results": {"notes": ["The plasma frequency is 3.78 eV in the ab plane and 2.79 along c, with a root mean square of 3.48. On their own k-mesh, these sums have 0.43 states per eV and atom at the Fermi level.", "The resistivity times λ is 15.2 × 10⁻¹⁶ Ω m² in the ab plane and 39.0 along c, with a harmonic mean of 19.1."]}, "run_times": {"this_property": ["r²SCAN single point with band energies (10 atoms, 294 k-points, bands at 56 k-points): 17 s on 4 vCPUs (AMD EPYC).", "r²SCAN single point with band energies, 9 runs (10 atoms, 294 k-points): from 13 s (bands at 126 k-points) to 36 s (bands at 1,011 k-points) on 16 vCPUs (AMD EPYC), summing to 3.9 min.", "BoltzTraP2, band interpolation and Boltzmann transport, 5 runs (10 atoms): from 4 s (5 bands, 56 irreducible k-points) to 30 s (6 bands, 2,023 irreducible k-points) on 4 vCPUs (AMD EPYC), summing to 58 s.", "Together these used 67 vCPU-minutes."]}}